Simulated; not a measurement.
{"formula": "Pt4Cu3Ga", "space_group": "P4/mmm", "property": "Bader charges", "method": {"name": "r²SCAN, with Bader's analysis of the density", "program": "our DFT code", "known_error": "In our tests on over 100 crystals, our DFT code's and VASP's mean charges of an element differed by 0.01 e in the median, and by about 0.3 e at most, in perchlorates, where our DFT code's match a calculation with all the electrons."}, "notes": ["A Bader charge is not an oxidation state: in a salt it's usually smaller, and in an alloy it also counts how the atoms share the space.", "Our own script averages the atoms' charges, and gives any maximum of the density on a bond between two like atoms of a non-metal or metalloid to those atoms.", "Electrons between the atoms, as in an electride, count as an atom's unless the density has a maximum there.", "The values leave out spin–orbit coupling."], "caution": "The crystal's structure or ground state is in some doubt; see the notes after the results.", "values": {"mean_charges_e": {"Pt": -0.53, "Cu": 0.39, "Ga": 0.94}, "mean_basin_volumes_Å3": {"Pt": 17.3, "Cu": 9.9, "Ga": 9.8}}, "structure": {"cell": {"a": 4.259, "c": 5.999}, "sites": [["Pt", "4i", 0, 0.5, 0.2507], ["Cu", "1a", 0, 0, 0], ["Cu", "1b", 0, 0, 0.5], ["Cu", "1c", 0.5, 0.5, 0], ["Ga", "1d", 0.5, 0.5, 0.5]], "relaxed_in": "r²SCAN", "starting_structure": "a calculated one from the Alexandria database"}, "ground_state": {"method": "r²SCAN", "program": "our DFT code", "energy_above_hull_meV_per_atom": 13, "magnetic_order": "none"}, "notes_on_the_results": {"notes": ["The remaining notes are on the crystal's structure and ground state.", "Another structure of this formula, one built by analogy with a form of Pt₄Cu₃Al, in space group I4/mmm, lies 13 meV per atom below the crystal."]}, "run_times": {"this_property": ["Our DFT code, r²SCAN single point with Bader charges (8 atoms, 768 k-points): 34 s on 4 vCPUs (AMD EPYC)."]}}